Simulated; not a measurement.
{"fragment": "CH3CHCHC", "formula": "C4H5", "face": "CoSi(100)", "about": "Part of a network of reactions for the thermal atomic layer deposition of CoSi on itself. The slab was cut from the crystal at rev-vdW-DF2's lattice (a = 4.419 Å), and is 7.5 Å thick, with its lowest 50% of atoms held and Co and Si outermost. In rev-vdW-DF2 it had the lowest surface energy, by only 1 to 3%, of 29 endings of 6 low-index faces that aren't polar, each in its smallest cell, at chemical potentials midway between those of the film's equilibria with its two neighbouring solids. In rev-vdW-DF2's tests of this slab with Cl, CO and an adatom, a finer k-mesh than the energies' moved an energy of adsorption by up to 0.008 eV (0.5%), a wider cell (where the site was the same) by 0.005 eV (0.3%), and more held layers by 0.01 eV (0.7%), where the percentages are of those energies' mean size. The clean slab has no moment in rev-vdW-DF2, but r²SCAN+rVV10 has a magnetic state that is 20 meV an atom lower, which isn't used.", "method": "Plane-wave PAW DFT. rev-vdW-DF2 made the structures and vibrations, from starts that learned potentials proposed, and r²SCAN+rVV10, optB88-vdW and RPBE are single points on those structures. optB88-vdW is close kin to rev-vdW-DF2, so their agreement shows little, and RPBE has no dispersion, so it binds large fragments too weakly. A star marks what is adsorbed. Each fragment is alone in its cell on a clean face, where a film that grows is crowded and rough. Energies are electronic, with no zero-point energy unless they say so. The slab is Co48Si48, with its lowest 48 atoms held, in a cell of 1.17 nm² by 25 Å, with a dipole correction. Its k-mesh is 2×2 shifted for structures and 3×3 for energies, which are extrapolated from a Gaussian smearing of 0.2 eV. Each energy had a search for lower electronic states. rev-vdW-DF2's also tested for a magnet, and the other methods have spin only where it found one. Free molecules and solids were relaxed in rev-vdW-DF2 too, in cells and meshes of their own, and each method has one cutoff for them and the slab. Atoms count as bonded within 1.22 times the sum of their covalent radii plus 0.1 Å, and hollows of different stacking aren't told apart. Wavenumbers are with the slab held still, so by the reduced mass the stretch of a bond to one of its atoms is too low, by up to about half where that atom is much the lighter.", "search": "The learned potential PET-MAD relaxed 112 starts, which were made by docking it at random sites. It then tried 64 changes to the lowest. Another learned potential relaxed 144 more starts. DFT relaxed 5 of the proposed structures.", "known_errors": ["Against 9 binding energies of H, O and small molecules on Ru, Rh and Ir, derived from measurements, the mean absolute error was 0.33 eV (29% of the mean size) in rev-vdW-DF2, 0.49 (43%) in r²SCAN+rVV10, 0.33 (29%) in optB88-vdW and 0.29 (25%) in RPBE. In rev-vdW-DF2, all of them were too strong. RPBE's error is mostly that of NH₃ and two alkanes, which it binds too weakly or not at all. In rev-vdW-DF2, 7 differences between them of over 0.2 eV (0.61 on average) were 25% off, and 100% had the right sign. So rev-vdW-DF2 missed our pass mark (0.2 eV and 25%, with differences under 50% off and 85% right in sign). Trends between faces are barely tested. No measured case had a halogen, a precursor or a large ligand, or was on Mo or a compound.", "A random 75 early fragments were searched again, about three times as hard and from another seed. In rev-vdW-DF2 that found a state over 0.1 eV lower (3% of a mean formation energy) in 6 of them, by at most 0.8 eV. The larger ones among them had had about 50 to 65 starts on PET-MAD, where later ones have 112."], "first_starts_that_became_something_else_on_PET-MAD": {"cyclo[CCH(CH3)CH]*": 1}, "formation_energy_eV": {"reaction": "4 CH4(g) → CH3CHCHC* + 5.5 H2(g)", "rev-vdW-DF2": 3.69, "r²SCAN+rVV10": 4.08, "optB88-vdW": 3.7, "RPBE": 5.06, "range": "1.37 eV, 33% of their mean size (0.39 eV without RPBE)", "signs": "agree"}, "in_rev-vdW-DF2": {"bonded": "C to 2 Co and 2 Si; C to 1 Co (×2)", "bonds_to_the_slab_Å": {"C1–Si(s)": [1.84, 1.93], "C1–Co(s)": [2.18, 2.2], "C2–Co(s)": [2.24], "C4–Co(s)": [2.15]}, "own_bonds_Å": {"C1–C2": 1.47, "C2–H3": 1.1, "C2–C4": 1.41, "C4–H5": 1.09, "C4–C6": 1.51, "C6–H7": 1.1, "C6–H8": 1.1, "C6–H9": 1.1}, "bader_charge_e": -1.55, "bader_charges_e": {"C1": -1.5, "C2": -0.07, "H3": 0.04, "C4": -0.1, "H5": 0.03, "C6": 0.04, "H7": 0.01, "H8": 0.0, "H9": 0.01}, "work_function_eV": {"clean": 4.79, "with_it": 4.44}, "d_band_centre_of_the_bonded_atoms_when_clean_eV": -1.15, "largest_move_of_a_slab_atom_Å": 0.31, "wavenumbers_cm-1": "79 131 197 242 257 288 368 415 509 686 828 880 923 1007 1080 1116 1216 1260 1361 1418 1432 1459 2921 2980 2983 3013 3031", "poses_and_their_eV_above_it_on_the_structures_mesh": [["C to 2 Co and 2 Si; C to 1 Co (×2)", 0.0], ["C to 2 Co and 2 Si; C to 1 Co (×2)", 0.04], ["C to 2 Co and 1 Si; C to 1 Co (×2)", 0.16], ["C to 2 Co and 2 Si; C to 1 Co (×2)", 0.18], ["C to 2 Co and 2 Si; H to 1 Co", 0.4]], "structure_Å": "C1 0.00 0.00 0.59; C2 -0.60 -0.89 1.60; H3 -1.50 -0.50 2.09; C4 -0.12 -2.14 2.03; H5 0.93 -2.37 1.86; C6 -0.77 -2.83 3.21; H7 -0.34 -2.45 4.15; H8 -1.85 -2.66 3.23; H9 -0.60 -3.91 3.18; Co(s) -1.61 -0.09 -0.89; Si(s) 0.54 -1.10 -0.89; Si(s) -0.11 1.79 0.15; Co(s) 2.04 0.46 -0.01; Co(s) -1.00 -2.52 0.11"}, "run_times": ["a search for a fragment's poses with the learned potential PET-MAD (105 atoms): 775 s on 16 vCPUs (AMD EPYC).", "relaxations with a learned potential, and not DFT (105 atoms): 23 s on one shared H100.", "rev-vdW-DF2 relaxation of a slab, 6 runs (96 to 105 atoms): 26 to 245 s each on 16 vCPUs (AMD EPYC).", "rev-vdW-DF2 single point on a slab, with a search for lower electronic states, 3 runs (96 to 105 atoms): 18 to 858 s each on 16 vCPUs (AMD EPYC).", "r²SCAN+rVV10 single point on a slab, with a search for lower electronic states, 2 runs (96 to 105 atoms): 173 to 237 s each on 16 vCPUs (AMD EPYC).", "optB88-vdW single point on a slab, with a search for lower electronic states, 2 runs (96 to 105 atoms): 42 to 89 s each on 16 vCPUs (AMD EPYC).", "RPBE single point on a slab, with a search for lower electronic states, 2 runs (96 to 105 atoms): 36 to 82 s each on 16 vCPUs (AMD EPYC).", "rev-vdW-DF2 force constants of an adsorbate by finite differences in the DFT code, 2 runs (105 atoms): 563 to 769 s each on 16 vCPUs (AMD EPYC)."]}